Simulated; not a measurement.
{"formula": "CuI", "space_group": "F-43m", "property": "the electronic and static permittivities, Born charges and optical vibrations at Γ", "method": {"name": "the dielectric response, starting from the crystal as relaxed in HSEsol", "program": "our DFT code", "run_in": "HSEsol", "as_run": ["Our DFT code calculated the response to a field and the vibrations at Γ by perturbation theory in HSEsol, for the relaxed crystal."], "by_quantity": ["birefringence: HSEsol, of the electrons alone, at long wavelengths; in size", "refractive index: HSEsol, of the electrons alone, at long wavelengths"], "in_general": "Perturbation theory gives the electronic permittivity and, except in most magnets, the Born charges. Where it can't take the ground state's functional, another stands in. Harmonic vibrations give the ions' part. Against measurements, r²SCAN's electronic permittivity was typically 5% off (HSE06's 2%), at worst 31% high or 66% low, and the top frequency 3%. Across 120 crystals, r²SCAN's static permittivity was typically 4% off below 20, and 21% above. Our DFT code gives the electrons' response and force constants. A repeat uses VASP. Our own scripts take slopes where runs give only forces or Berry phases, impose symmetry and sum rules, find the modes, and apply Gonze and Lee's formulas."}, "notes": ["Our DFT code calculated the response to a field and the vibrations at Γ by perturbation theory in HSEsol, for the relaxed crystal."], "structure": {"cell": {"a": 5.992}, "sites": [["Cu", "4a", 0, 0, 0], ["I", "4c", 0.25, 0.25, 0.25]], "relaxed_in": "HSEsol", "starting_structure": "a measured one from the Crystallography Open Database"}, "values": {"electronic_permittivity": 5.18, "static_permittivity": 6.4, "refractive_index": 2.275, "birefringence": 0, "lowest_optical_vibration_at_Γ_in_cm⁻¹": 137, "highest_vibration_at_Γ_without_the_longitudinal_shift_in_cm⁻¹": 137, "highest_vibration_at_Γ_with_the_longitudinal_shift_in_cm⁻¹": 152}, "notes_on_the_results": {"notes": ["Electronic permittivity ε∞, with the ions held: 5.18. Well below the gap and above the vibrations, the mean gives a refractive index of 2.275.", "Born charges in e, as means over directions: Cu +1.03, I −1.03.", "Static permittivity, with the ions free and the cell held: 6.39. The ions' part comes from the vibration at 137 cm⁻¹, whose kinetic energy is 67% Cu and 33% I.", "Optical vibrations at Γ, without the longitudinal shift, in cm⁻¹: 137* (×3). Those marked * are infrared-active. With the field that a long polar wave brings, the highest frequency in any direction is 152 cm⁻¹."]}, "run_times": {"this_calculation": ["Our DFT code, HSEsol DFPT Γ-point phonons with their ground state (2 atoms, 7×7×7 k-mesh): 49 s on 16 vCPUs (Intel Xeon).", "Our DFT code, HSEsol single point (2 atoms, 5×5×5 k-mesh): 5 s on 16 vCPUs (Intel Xeon).", "Our DFT code, HSEsol DFPT permittivity and Born charges with their ground state (2 atoms, 5×5×5 k-mesh, 6×6×6 k-mesh for the field's response in a reduced basis, 3×3×3 k-mesh for the exact exchange in that response): 41 s on 16 vCPUs (Intel Xeon).", "Together these used 25 vCPU-minutes."]}}